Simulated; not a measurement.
{"formula": "Ni3Pt12Zn", "space_group": "P4/mmm", "property": "altermagnetism and spin splitting", "method": {"name": "r²SCAN", "program": "dft", "known_error": "Its classing of a given order agreed with a second analysis for all 137 antiferromagnets in our tests, so it is as sure as the calculated order and structure."}, "notes": ["The values leave out spin–orbit coupling.", "The remaining notes are on the crystal's structure and ground state.", "r²SCAN can give a metal moments that are too large, or that the real one lacks, and can choose the wrong order."], "structure": {"cell": {"a": 3.862, "c": 15.448}, "sites": [["Ni", "1a", 0, 0, 0], ["Ni", "2g", 0, 0, 0.248], ["Pt", "1c", 0.5, 0.5, 0], ["Pt", "1d", 0.5, 0.5, 0.5], ["Pt", "2h", 0.5, 0.5, 0.2486], ["Pt", "4i", 0, 0.5, 0.1242], ["Pt", "4i", 0, 0.5, 0.3726], ["Zn", "1b", 0, 0, 0.5]], "relaxed_in": "r²SCAN", "starting_structure": "a calculated one from the Alexandria database"}, "values": {"is_altermagnet": false, "largest_spin_moment_within_a_sphere_μB": 1.06}, "ground_state": {"method": "r²SCAN", "program": "dft", "energy_above_hull_meV_per_atom": 15, "magnetic_order": "antiferromagnetic"}, "notes_on_the_results": {"notes": ["In the calculated order, spins are opposed in all of the Ni1–Ni2 pairs at 3.83 Å and in all of the Ni1–Ni1 pairs at 3.86 Å. An element's sites are numbered as they come in the structure. The real crystal's pattern can be another.", "It isn't an altermagnet, since a translation takes one spin's atoms to the other's, which makes the two spins' bands the same at every k-point. None of the orders that were searched is one."]}}